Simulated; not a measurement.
{"formula": "GaTe", "space_group": "C2/m", "property": "the gap in a hybrid whose exact exchange follows the crystal's screening at every distance", "method": {"name": "a range-separated dielectric-dependent hybrid, starting from the crystal as relaxed in r²SCAN+rVV10", "program": "dft", "run_in": "DD-RSH-CAM with spin–orbit coupling", "in_general": "DD-RSH-CAM (Chen et al., 2018, Phys. Rev. Materials 2, 073803) has full exact exchange at short range, and at long range a share 1/ε∞, by r²SCAN. Elements beyond Ni bring spin–orbit coupling, except beside some lanthanides. Zero-point motion is omitted. On 37 semiconductors without O or Cu, at measured cells, its mean error was 0.16 eV, and plain HSE06's 0.22. Many oxides' gaps are 0.5 to 1 eV too wide. The DFT code gives the permittivity, the screening and the levels. Our own scripts fit the range, and find the band edges, taking levels between the k-mesh's points from a like hybrid of shorter range."}, "structure": {"cell": {"a": 17.595, "b": 4.084, "c": 10.542, "beta": 105.27}, "sites": [["Ga", "4i", 0.0629, 0, 0.0825], ["Ga", "4i", 0.2604, 0, 0.6987], ["Ga", "4i", 0.3623, 0, 0.5829], ["Te", "4i", 0.0409, 0, 0.3254], ["Te", "4i", 0.3395, 0, 0.3248], ["Te", "4i", 0.345, 0, 0.9481]], "relaxed_in": "r²SCAN+rVV10", "starting_structure": "a measured one from the Crystallography Open Database"}, "values": {"band_gap_by_DD-RSH-CAM_in_eV": 1.83, "excess_of_the_least_direct_gap_over_the_band_gap_by_DD-RSH-CAM_in_eV": 0.03, "electronic_permittivity_by_r²SCAN": 8.66, "inverse_range_of_the_screening_in_Å⁻¹": 1.15}, "notes_on_the_results": {"notes": ["The DFT code calculated the crystal as relaxed in r²SCAN+rVV10, with no atom moved, and made its orbitals self-consistent in the dielectric-dependent hybrid DD-RSH-CAM. Here its share of exact exchange falls from 100% at short range to 11.5% at long range, and the rest is PBE's. The share is half way down when two electrons are 0.41 Å apart.", "The share at long range is the inverse of the electronic permittivity, which by perturbation theory in r²SCAN is 8.66, the mean of the principal values 7.32, 9.27 and 9.39.", "The inverse range, μ = 1.15 Å⁻¹, is fitted to the screening, as calculated at 1512 wavevectors in the random-phase approximation on r²SCAN's bands.", "Band gap in DD-RSH-CAM, with spin–orbit coupling: 1.83 eV, indirect, from the zone-boundary point k = (1, 0, −0.5) to a point near k = (0.95, 0, −0.29). At their nearest, the two edges' k-points lie 0.12 Å⁻¹ apart. The least direct gap is 1.85 eV, at a point near k = (1, 0, −0.37). Without the coupling the band gap is 1.88 eV. The change that the coupling makes was found on a coarser k-mesh. Here k is in the reciprocal axes of the conventional cell."]}, "run_times": {"this_calculation": ["r²SCAN DFPT permittivity and Born charges with their ground state (12 atoms, 60 k-points, 576-point k-mesh for the field's response in a reduced basis): 11 min on 16 vCPUs (Intel Xeon).", "RPA@r²SCAN dielectric matrix at one q-point with its ground state (12 atoms, 3 k-points, 1,524 empty bands, 150 eV screening cutoff): 44 s on 16 vCPUs (Intel Xeon).", "DD-RSH-CAM single point (12 atoms, 60 k-points): 1.7 min on 32 vCPUs (AMD EPYC).", "DD-RSH-CAM single point (12 atoms, 15 k-points): 46 s on 16 vCPUs (Intel Xeon).", "DD-RSH-CAM's screened stand-in single point with band energies (12 atoms, 60 k-points, bands at 6 k-points): 2.2 min on 32 vCPUs (AMD EPYC).", "DD-RSH-CAM's screened stand-in single point with band energies (12 atoms, 15 k-points, bands at 8 k-points): 2.0 min on 16 vCPUs (AMD EPYC).", "r²SCAN+SOC single point with band energies (12 atoms, 25 k-points, with a search for the band edges over many further k-points): 17 min on 16 vCPUs (Intel Xeon).", "DD-RSH-CAM+SOC single point (12 atoms, 15 k-points): 5.1 min on 16 vCPUs (Intel Xeon).", "DD-RSH-CAM's screened stand-in+SOC single point with band energies (12 atoms, 15 k-points, bands at 3 k-points): 7.5 min on 32 vCPUs (AMD EPYC).", "Together these used 16 vCPU-hours."]}}